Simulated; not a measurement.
{"formula": "LaMg8Ni4", "space_group": "I4/mmm", "property": "plasma frequency and Fermi velocity", "method": {"name": "r²SCAN", "program": "The DFT code and BoltzTraP2 26.3.1", "known_error": "In our tests on 28 metals, its plasma frequencies missed the measured ones by 13% in the median and were mostly too high, most of all in the magnets Fe and FeSn, at 1.7 and 2.6 times the measured."}, "notes": ["BoltzTraP2 interpolated the bands from 574 irreducible k-points. The sums over the Fermi surface are at 300 K, without spin–orbit coupling. The plasma frequency is Drude's, unscreened. All electrons are taken to have one mean free path λ, which isn't calculated. Correlations that make electrons heavier are left out."], "values": {"plasma_frequency_eV": 3.27, "rms_fermi_velocity_1e5_m_per_s": 3.42, "resistivity_times_mean_free_path_1e-16_ohm_m2": 17.2, "lowest_plasma_frequency_eV": 2.79, "highest_plasma_frequency_eV": 3.49, "resistivity_times_mean_free_path_along_best_axis_1e-16_ohm_m2": 15.6, "resistivity_times_mean_free_path_along_worst_axis_1e-16_ohm_m2": 21.3}, "structure": {"cell": {"a": 9.313, "c": 5.376}, "sites": [["La", "2a", 0, 0, 0], ["Mg", "8i", 0.3392, 0, 0], ["Mg", "8j", 0.2778, 0.5, 0], ["Ni", "8f", 0.25, 0.25, 0.25]], "relaxed_in": "r²SCAN", "starting_structure": "a calculated one from the Alexandria database"}, "ground_state": {"method": "r²SCAN", "program": "dft", "energy_above_hull_meV_per_atom": 72, "magnetic_order": "none"}, "notes_on_the_results": {"notes": ["The plasma frequency is 3.49 eV in the ab plane and 2.79 along c, with a root mean square of 3.27. On their own k-mesh, these sums have 0.63 states per eV and atom at the Fermi level.", "The resistivity times λ is 15.6 × 10⁻¹⁶ Ω m² in the ab plane and 21.3 along c, with a harmonic mean of 17.2."]}, "run_times": {"this_property": ["r²SCAN single point with band energies (13 atoms, 180 k-points, bands at 42 k-points): 37 s on 4 vCPUs (Intel Xeon).", "r²SCAN single point with band energies, 6 runs (13 atoms, 180 k-points): from 22 s (bands at 320 k-points) to 49 s (bands at 574 k-points) on 16 vCPUs (Intel Xeon), summing to 3.1 min.", "BoltzTraP2, band interpolation and Boltzmann transport, 4 runs (13 atoms, 8 bands): from 3 s (42 irreducible k-points) to 6 s (574 irreducible k-points) on 4 vCPUs (AMD EPYC), summing to 17 s.", "Together these used 53 vCPU-minutes."]}}